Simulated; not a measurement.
{"formula": "Y2MoO3(SeO3)3", "space_group": "P-1", "property": "point defect", "of": {"defect": "interstitial Mo"}, "method": {"name": "HSE06 supercell at one k-point, with the atoms held where r²SCAN left them after a search in PBEsol, and corrected for its size", "program": "VASP 6.6.1, with our DFT code for the band gap and the permittivities, and pydefect 0.10.1 for the correction"}, "notes": ["Charges from +6 to −4 were calculated, in a supercell of 108 atoms whose images lie 9.9 Å apart. There, at one mean-value k-point, away from Γ, VASP relaxed 34 defect structures with PBEsol, and then, with r²SCAN, the best at each charge that the defect held. A relaxation stops, often at its first step in the second functional, once it is predicted to gain under 4 meV more in the first or 8 meV in the second, and that gain is counted. One that runs out of steps may have up to 50 meV left. The size correction (after Kumagai and Oba) uses a static permittivity of 9.2 to 13.0 by axis.", "Each charge's spin was chosen at a k-point that splits degenerate levels, and in PBEsol unless another came close there, so a higher one may be the true one. Only its likeliest places were calculated, so a lower one may have been missed. Only the nearest neighbours are listed, so longer bonds may be left out.", "The remaining notes are on the crystal's structure and ground state.", "In a wide-gap oxide of Ti, V, Nb, Ta, Mo or W, the gap in r²SCAN is typically 0 to 15% below the measured edge of absorption, by our tests."], "caution": "Some of these results are doubtful; see the notes after them.", "values": {"host_band_gap_eV": 4.18, "stable_charges": null, "transition_levels": [{"charges": "+6/+5", "above_valence_band_eV": 0.6, "below_conduction_band_eV": 3.58}, {"charges": "+5/+3", "above_valence_band_eV": 0.79, "below_conduction_band_eV": 3.39}, {"charges": "+3/+2", "above_valence_band_eV": 2.03, "below_conduction_band_eV": 2.16}, {"charges": "+2/+1", "above_valence_band_eV": 2.36, "below_conduction_band_eV": 1.83}, {"charges": "+1/-1", "above_valence_band_eV": 3.34, "below_conduction_band_eV": 0.84}, {"charges": "-1/-3", "above_valence_band_eV": null, "below_conduction_band_eV": null}]}, "structure": {"cell": {"a": 6.513, "b": 7.086, "c": 10.783, "alpha": 84.84, "beta": 73.19, "gamma": 86.46}, "sites": [["Y", "2i", 0.2027, 0.1825, 0.1686], ["Y", "2i", 0.2676, 0.3608, 0.4909], ["Mo", "2i", 0.2782, 0.1077, 0.7946], ["Se", "2i", 0.2026, 0.6604, 0.2167], ["Se", "2i", 0.2123, 0.8599, 0.5064], ["Se", "2i", 0.3424, 0.6368, 0.8578], ["O", "2i", 0.0402, 0.1916, 0.393], ["O", "2i", 0.0593, 0.8723, 0.1959], ["O", "2i", 0.0816, 0.6001, 0.3816], ["O", "2i", 0.1, 0.4996, 0.149], ["O", "2i", 0.1775, 0.8287, 0.8208], ["O", "2i", 0.2133, 0.1665, 0.9549], ["O", "2i", 0.2817, 0.0381, 0.5831], ["O", "2i", 0.3062, 0.3255, 0.7011], ["O", "2i", 0.3585, 0.662, 0.5403], ["O", "2i", 0.4269, 0.3453, 0.2706], ["O", "2i", 0.4499, 0.7282, 0.9617], ["O", "2i", 0.4533, 0.9752, 0.2323]], "relaxed_in": "r²SCAN", "starting_structure": "a measured one from the Crystallography Open Database"}, "ground_state": {"method": "r²SCAN", "program": "our DFT code", "energy_above_hull_meV_per_atom": 0, "magnetic_order": "none"}, "notes_on_the_results": {"notes": ["VASP then ran HSE06 on eleven of the defect's structures and on the perfect cell, with the atoms held. Those are the states that were stable in r²SCAN or might become so, with any other spin that lay lowest in PBEsol but that neither of the two could hold, and the hybrid hasn't tested any other charge. The valence-band top is the perfect cell's highest level, moved by r²SCAN's step from its k-point to the true top, and the gap of 4.2 eV is HSE06's by our DFT code.", "The study in r²SCAN has these doubts. The closed shell at a charge of −2 came out unstable beside a stable open one, from whose structure it wasn't started. So a lower form or spin of it may have been missed, and its energy and levels aren't settled. The hybrid ran only on its structures, so a level beside a charge of −2 isn't settled here either.", "As the Fermi level rises through the gap, the defect's charge seems to go from +6 to +5, then +3, then +2, then +1, then −1, then −3. (+6/+5) lies 0.60 eV above the valence-band top and 3.58 eV below the conduction-band bottom. (+5/+3) lies 0.79 eV above the valence-band top and 3.39 eV below the conduction-band bottom. It takes more than one electron at once, but there the charge +4 lies 0.09 eV higher, so near that a negative U isn't shown. (+3/+2) lies 2.03 eV above the valence-band top and 2.16 eV below the conduction-band bottom. (+2/+1) lies 2.36 eV above the valence-band top and 1.83 eV below the conduction-band bottom. (+1/−1) lies 3.34 eV above the valence-band top and 0.84 eV below the conduction-band bottom. It takes more than one electron at once (negative U), and there the charge 0 lies 0.11 eV higher. (−1/−3) isn't settled, and came out 3.81 eV above the valence-band top and 0.37 eV below the conduction-band bottom. It takes more than one electron at once (negative U), and there the charge −2 lies 0.38 eV higher.", "Counting from the valence-band top, the study from r²SCAN's energies, in the same gap, has (+6/+3) at 0.76 eV; (+3/+2) at 1.91 eV; (+2/+1) at 2.32 eV; (+1/0) at 3.40 eV; (0/−1) at 3.52 eV; (−1/−3) at 3.84 eV. Not all of that study's levels are settled.", "At a charge of +3, with one unpaired electron and 77% of the atoms' spin on one Mo, it has 5 O at 1.87 to 2.06 Å, and one Se atom has moved 1.2 Å away from it. At a charge of +5, with one unpaired electron and 80% of the atoms' spin on one Mo, it has 5 O at 1.78 to 2.14 Å, and one Se atom has moved 0.9 Å away from it. At a charge of +2, with two unpaired electrons and 58% of the atoms' spin on one Mo, it has 5 O at 1.82 to 2.09 Å, and one Se atom has moved 1.1 Å away from it. At a charge of +6, it has 6 O at 1.78 to 2.14 Å, and one Se atom has moved 0.9 Å away from it. At a charge of +1, with one unpaired electron and 62% of the atoms' spin on one Mo, it has 5 O at 1.77 to 2.09 Å, and one Se atom has moved 1.0 Å away from it.", "At a charge of +2, HSE06 leaves a force of 1.2 eV/Å, net of any in the perfect cell, on an atom, so that state might gain up to some tenths of an eV by relaxing.", "Where Mo has a partly filled d or f shell, its levels are less sure, since its structures and spins come from semilocal functionals, and a hybrid too can misplace such a shell. At a charge of +6 the correction for the cell's size is 5.9 eV. It takes the charge as a point, and hasn't been tested here at so high a charge, so what rests on that state is less sure than usual.", "In the study in r²SCAN, the last hole at a charge of +5 is bound hardly more deeply, if at all, than one that traps itself in the perfect crystal, which gains 0.62 eV with its self-interaction avoided. So it may belong or pass to the host, and that charge may not be stable. In such a compound of Mo, HSE06's gap may be too wide as well as too narrow, and the levels' depths err with it."], "on_the_method": {"known_error": "This sort of defect wasn't checked systematically, but donors' levels deeper than 0.1 eV were 0.3 eV from measured ones on average, and anion vacancies' 0.5 eV."}}, "run_times": {"this_property": ["Our DFT code, r²SCAN single point (36 atoms, 24 k-points): 10 s on 16 vCPUs (AMD EPYC).", "Our DFT code, HSE06 single point with band energies (36 atoms, 12 k-points, bands at 3 k-points): 4.8 min on 16 vCPUs (AMD EPYC).", "Our DFT code, r²SCAN single point with band energies (36 atoms, 48 k-points, bands at 4 k-points): 17 s on 16 vCPUs (AMD EPYC).", "Our DFT code, r²SCAN DFPT Γ-point phonons, permittivity and Born charges with their ground state (36 atoms, 24 k-points, further k-points of its own for the field's response): 2.1 min on 16 vCPUs (AMD EPYC).", "pydefect, finite-size charge corrections, 52 runs: 2 to 4 s each on 4 vCPUs, summing to 2.4 min.", "Its runs, timed or not, include those on the perfect crystal, and the semilocal search for the defect's structures."]}}